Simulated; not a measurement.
{"material": "amorphous Ti₀.₈Nb₀.₂O₂.₁ on SiGe₃", "family": "amorphous insulators on silicon, germanium and other cubic channels", "design": {"channel": "SiGe3", "host": "Ti", "guest": "Nb", "share": 0.2, "nitrogen": 0}, "what": "one periodic stack of amorphous Ti₀.₈Nb₀.₂O₂.₁ and SiGe₃(001), with two interfaces", "formula": "Nb8Ti32Ge64O100Si24", "method": "A stack is periodic, with two abrupt interfaces on SiGe₃(001), and has no native oxide, interlayer, hydrogen or fixed charge. The insulator has just enough extra anions to take the electrons of the faces' cut bonds. The channel is an unstrained, ordered cell of eight atoms, and not a random alloy. The insulator was melted and quenched between the faces by the learned potential PET-MAD, with every mass set to 25 u, under restraints that keep the channel whole, its back bonds free of anions, the anions apart and the film unpolarised. Then r²SCAN relaxed it for up to about eight steps at one k-point, with the channel's inner planes held, and lined up the two sides by the potentials at their atoms. The insulator's edges are medians over 6 cells of the glass alone, which PET-MAD quenched and r²SCAN relaxed. They are from PBE0 with 1/ε∞ of exact exchange, in one snapshot of PET-MAD's zero-point and 300 K vibrations. The channel's edges are HSE06's at r²SCAN's lattice, with the valence edge raised as spin–orbit coupling raises r²SCAN's. The code is our DFT code, but for the channel's lattice and spin–orbit shift and the glass's ε∞, which are VASP's.", "check_against_measurements": {"summary": "This method failed its check, against internal photoemission from one group on 12 channels and photoemission from seven groups on silicon. Between channels, a change in the insulator's conduction edge over the channel's valence edge was 0.68 eV off (root mean square), where 0.5 was allowed and predicting no change gives 0.70. A change of insulator was 0.69 eV off for electrons, against 0.64, and 0.87 for holes, against 0.92. Without silica, both were about twice as far off as predicting no change. Against internal photoemission, the conduction edges of insulators other than silica lay 0.5 eV too low on silicon, on average, and 0.5 eV too high on germanium. Barriers for holes were 0.7 eV too high on average, and Al₂O₃'s and HfO₂'s on silicon 0.9 to 2.3 eV too high. Nine of the alloy channels weren't compared, SiGe among them. The channel's gap, which the barrier for electrons subtracts, is unchecked, as are the density, the permittivity and the bonds.", "properties": {}}, "caveats": ["The potential feels no long-range field, and it sets where the ions near the interface end up, and so the interface's dipole. Melting eight pairs again in r²SCAN moved their mean barriers by up to 0.7 eV, and the standard errors leave that out.", "A stack has a gap if r²SCAN gives it over 0.3 eV at its one k-point. The others are averaged in, and the mean is unsound if they are the majority.", "By our own rule, a cell is partly crystallised if its cations' strongest Bragg peak is over half a perfect crystal's. Glassy ones have 0.15 to 0.4 of it, and some lie between.", "The hybrid's gaps of these glasses can miss those of real films by about 2 eV either way. Silica's is 9.9 eV against a measured 8.9 (Afanas'ev and Stesmans, 2000)."], "this_stack": {"electron_barrier_ev": 0.142, "hole_barrier_ev": 3.712, "r2scan_gap_at_one_k_point_ev": 0.316}, "mean_of_all_stacks": {"electron_barrier_ev": 0.629, "hole_barrier_ev": 3.224, "percent_with_a_gap": 100.0}, "partly_crystallised": false, "strongest_bragg_peak_of_the_cations": 0.228, "mean_atom_of_the_channel_faces": {"bonds_to_insulator_anions": 2.062, "bonds_to_insulator_cations": 0.0, "bonds_along_the_face": 0.0, "share_with_under_four_bonds": 0.0}, "largest_force_left_ev_angstrom": 0.606, "quench_ps": 13.8, "structure_from_learned_potential": {"lattice_angstrom": [[11.229, 0.0, 0.0], [0.0, 11.229, 0.0], [0.0, 0.0, 33.11]], "sites_fractional": [["Ge", 0.9547, 0.9598, 0.4268], ["Ge", 0.2414, 0.2655, 0.417], ["Ge", 0.0411, 0.552, 0.4227], ["Ge", 0.254, 0.7541, 0.4116], ["Ge", 0.4606, 0.9617, 0.4264], ["Ge", 0.7716, 0.2468, 0.4254], ["Ge", 0.5545, 0.5368, 0.424], ["Ge", 0.7492, 0.7534, 0.4122], ["Ge", 0.3757, 0.1245, 0.3835], ["Ge", 0.3878, 0.6159, 0.3799], ["Ge", 0.8695, 0.1108, 0.3797], ["Ge", 0.8849, 0.6273, 0.3769], ["Si", 0.1206, 0.3923, 0.3782], ["Si", 0.1185, 0.8872, 0.3808], ["Si", 0.6487, 0.3827, 0.3835], ["Si", 0.6138, 0.882, 0.3792], ["Si", 0.2484, 0.0056, 0.3402], ["Si", 0.2531, 0.5011, 0.3384], ["Si", 0.7423, 0.9973, 0.3382], ["Si", 0.757, 0.5012, 0.3384], ["Ge", 0.998, 0.2503, 0.3407], ["Ge", 0.0061, 0.7584, 0.3374], ["Ge", 0.5088, 0.2553, 0.343], ["Ge", 0.5009, 0.7506, 0.3379], ["Ge", 0.1264, 0.1236, 0.2968], ["Ge", 0.3736, 0.3764, 0.2968], ["Ge", 0.1264, 0.6236, 0.2968], ["Ge", 0.3736, 0.8764, 0.2968], ["Ge", 0.6264, 0.1236, 0.2968], ["Ge", 0.8736, 0.3764, 0.2968], ["Ge", 0.6264, 0.6236, 0.2968], ["Ge", 0.8736, 0.8764, 0.2968], ["Ge", 0.0014, 0.9986, 0.2534], ["Ge", 0.2486, 0.2514, 0.2534], ["Ge", 0.0014, 0.4986, 0.2534], ["Ge", 0.2486, 0.7514, 0.2534], ["Ge", 0.5014, 0.9986, 0.2534], ["Ge", 0.7486, 0.2514, 0.2534], ["Ge", 0.5014, 0.4986, 0.2534], ["Ge", 0.7486, 0.7514, 0.2534], ["Ge", 0.3736, 0.1236, 0.211], ["Ge", 0.3736, 0.6236, 0.211], ["Ge", 0.8736, 0.1236, 0.211], ["Ge", 0.8736, 0.6236, 0.211], ["Si", 0.1264, 0.3764, 0.211], ["Si", 0.1264, 0.8764, 0.211], ["Si", 0.6264, 0.3764, 0.211], ["Si", 0.6264, 0.8764, 0.211], ["Si", 0.2486, 0.9986, 0.1696], ["Si", 0.2486, 0.4986, 0.1696], ["Si", 0.7486, 0.9986, 0.1696], ["Si", 0.7486, 0.4986, 0.1696], ["Ge", 0.0014, 0.2514, 0.1696], ["Ge", 0.0014, 0.7514, 0.1696], ["Ge", 0.5014, 0.2514, 0.1696], ["Ge", 0.5014, 0.7514, 0.1696], ["Ge", 0.1264, 0.1236, 0.1272], ["Ge", 0.3736, 0.3764, 0.1272], ["Ge", 0.1264, 0.6236, 0.1272], ["Ge", 0.3736, 0.8764, 0.1272], ["Ge", 0.6264, 0.1236, 0.1272], ["Ge", 0.8736, 0.3764, 0.1272], ["Ge", 0.6264, 0.6236, 0.1272], ["Ge", 0.8736, 0.8764, 0.1272], ["Ge", 0.0028, 0.0031, 0.0791], ["Ge", 0.2552, 0.2465, 0.0835], ["Ge", 0.9973, 0.5048, 0.0819], ["Ge", 0.2388, 0.755, 0.083], ["Ge", 0.4973, 0.008, 0.0827], ["Ge", 0.7483, 0.2529, 0.0823], ["Ge", 0.4953, 0.5033, 0.0858], ["Ge", 0.7469, 0.7547, 0.0846], ["Ge", 0.3566, 0.1068, 0.0357], ["Ge", 0.3598, 0.6199, 0.0444], ["Ge", 0.8662, 0.1266, 0.0361], ["Ge", 0.8551, 0.625, 0.0392], ["Si", 0.138, 0.384, 0.045], ["Si", 0.1296, 0.8754, 0.0336], ["Si", 0.6227, 0.3879, 0.0441], ["Si", 0.6335, 0.889, 0.0435], ["Si", 0.2731, 0.8958, 0.9774], ["Si", 0.2744, 0.476, 0.998], ["Si", 0.7589, 0.9813, 0.992], ["Si", 0.6926, 0.5394, 0.9986], ["Ge", 0.0017, 0.2757, 0.0044], ["Ge", 0.9627, 0.7667, 0.9968], ["Ge", 0.4857, 0.2694, 0.0046], ["Ge", 0.4986, 0.7526, 0.0129], ["O", 0.9405, 0.4043, 0.9783], ["Ti", 0.4016, 0.1863, 0.7093], ["O", 0.9712, 0.5324, 0.4692], ["Ti", 0.1446, 0.5091, 0.6535], ["O", 0.9072, 0.6603, 0.6154], ["Ti", 0.1963, 0.3578, 0.7306], ["O", 0.4165, 0.7972, 0.7603], ["Ti", 0.9172, 0.4445, 0.7271], ["O", 0.0775, 0.7967, 0.8831], ["O", 0.6855, 0.0467, 0.9561], ["O", 0.1029, 0.6566, 0.6765], ["Nb", 0.5675, 0.4309, 0.9186], ["Ti", 0.9258, 0.7991, 0.584], ["O", 0.7342, 0.4302, 0.6164], ["Ti", 0.4014, 0.381, 0.4939], ["Ti", 0.6273, 0.1539, 0.916], ["Nb", 0.9147, 0.4851, 0.9288], ["O", 0.1543, 0.8751, 0.728], ["O", 0.213, 0.2822, 0.9059], ["Ti", 0.3873, 0.8558, 0.8129], ["O", 0.7591, 0.1023, 0.7222], ["O", 0.0353, 0.0213, 0.823], ["O", 0.6505, 0.3248, 0.6882], ["O", 0.9446, 0.7201, 0.5374], ["Ti", 0.418, 0.974, 0.6553], ["Ti", 0.8017, 0.7808, 0.76], ["O", 0.0569, 0.0384, 0.9069], ["Ti", 0.0195, 0.1871, 0.4771], ["Ti", 0.0577, 0.309, 0.5731], ["O", 0.9404, 0.7402, 0.7365], ["O", 0.5273, 0.1724, 0.7393], ["O", 0.6128, 0.3714, 0.773], ["Ti", 0.4022, 0.5072, 0.589], ["O", 0.4479, 0.2306, 0.5025], ["O", 0.6259, 0.0343, 0.5436], ["O", 0.6618, 0.2708, 0.533], ["O", 0.6621, 0.76, 0.7291], ["O", 0.68, 0.6889, 0.6375], ["O", 0.3347, 0.026, 0.7025], ["O", 0.9914, 0.6708, 0.9537], ["Ti", 0.2285, 0.4379, 0.8981], ["O", 0.0862, 0.1963, 0.9689], ["Ti", 0.0986, 0.721, 0.7267], ["O", 0.222, 0.2075, 0.714], ["O", 0.8403, 0.3125, 0.7336], ["O", 0.5071, 0.3845, 0.6047], ["O", 0.2713, 0.6289, 0.8892], ["O", 0.4999, 0.1118, 0.8893], ["Ti", 0.1352, 0.6858, 0.9186], ["Nb", 0.5055, 0.7151, 0.7235], ["O", 0.5747, 0.5834, 0.8958], ["O", 0.8493, 0.8468, 0.4404], ["O", 0.6538, 0.6526, 0.4399], ["O", 0.071, 0.404, 0.6212], ["Nb", 0.8198, 0.2656, 0.85], ["O", 0.5608, 0.2712, 0.9548], ["O", 0.484, 0.5612, 0.7448], ["O", 0.0148, 0.6091, 0.8362], ["Ti", 0.423, 0.4713, 0.7009], ["O", 0.7576, 0.1393, 0.8808], ["O", 0.4409, 0.5256, 0.8241], ["O", 0.0891, 0.2465, 0.5207], ["O", 0.4497, 0.8163, 0.6767], ["O", 0.6778, 0.1681, 0.6121], ["O", 0.8042, 0.485, 0.5346], ["O", 0.353, 0.8499, 0.4394], ["O", 0.8343, 0.5385, 0.6909], ["Ti", 0.671, 0.0039, 0.5924], ["O", 0.8955, 0.2807, 0.457], ["O", 0.291, 0.3663, 0.4547], ["O", 0.7195, 0.4791, 0.954], ["O", 0.5078, 0.0068, 0.4739], ["O", 0.2419, 0.1488, 0.8054], ["Ti", 0.9501, 0.5586, 0.5224], ["O", 0.1143, 0.3469, 0.777], ["O", 0.9734, 0.0291, 0.4744], ["O", 0.0522, 0.8992, 0.5929], ["Nb", 0.5792, 0.276, 0.6419], ["O", 0.2655, 0.4873, 0.6961], ["O", 0.7987, 0.9044, 0.5884], ["O", 0.3862, 0.3872, 0.9885], ["O", 0.0501, 0.4651, 0.5474], ["O", 0.8795, 0.3521, 0.8994], ["Ti", 0.5316, 0.736, 0.6306], ["O", 0.4455, 0.0066, 0.8156], ["Ti", 0.3857, 0.1238, 0.846], ["Ti", 0.5785, 0.1342, 0.4998], ["Ti", 0.4651, 0.3923, 0.7946], ["Nb", 0.124, 0.948, 0.8625], ["O", 0.2236, 0.5204, 0.9557], ["Ti", 0.1713, 0.1305, 0.9287], ["Ti", 0.1565, 0.0335, 0.7157], ["O", 0.9007, 0.2647, 0.5711], ["O", 0.0317, 0.1057, 0.7502], ["Ti", 0.7937, 0.5729, 0.6401], ["O", 0.2686, 0.0263, 0.9574], ["O", 0.3561, 0.4618, 0.5399], ["O", 0.4896, 0.1261, 0.658], ["O", 0.8318, 0.5897, 0.8883], ["O", 0.4724, 0.6581, 0.5884], ["O", 0.4536, 0.7596, 0.8494], ["O", 0.411, 0.8514, 0.9815], ["Ti", 0.0923, 0.1731, 0.8002], ["O", 0.3666, 0.3591, 0.7477], ["O", 0.5917, 0.6401, 0.9871], ["Ti", 0.1034, 0.5126, 0.8036], ["O", 0.8222, 0.9292, 0.775], ["O", 0.1271, 0.1659, 0.5947], ["O", 0.1538, 0.6559, 0.4382], ["O", 0.0627, 0.4163, 0.7009], ["O", 0.2718, 0.5293, 0.6188], ["O", 0.1624, 0.6107, 0.7637], ["O", 0.2069, 0.7942, 0.9504], ["Ti", 0.8547, 0.0836, 0.7618], ["Ti", 0.1391, 0.0207, 0.6148], ["O", 0.769, 0.6933, 0.8048], ["O", 0.4054, 0.4377, 0.9023], ["O", 0.9754, 0.2442, 0.8346], ["O", 0.2001, 0.4507, 0.8425], ["O", 0.2349, 0.8681, 0.824], ["O", 0.0908, 0.0329, 0.6679], ["O", 0.7673, 0.1874, 0.795], ["O", 0.5501, 0.9089, 0.6178], ["O", 0.4363, 0.2704, 0.8271], ["O", 0.8557, 0.8799, 0.9788], ["O", 0.4252, 0.3233, 0.6743], ["O", 0.7804, 0.4224, 0.8296], ["O", 0.0653, 0.5093, 0.9062], ["O", 0.6367, 0.3265, 0.8846], ["Nb", 0.7623, 0.3525, 0.5645], ["Ti", 0.6814, 0.2546, 0.7432], ["O", 0.4828, 0.6017, 0.6713], ["Ti", 0.4278, 0.6103, 0.87], ["O", 0.2602, 0.0532, 0.8768], ["O", 0.5149, 0.472, 0.4703], ["O", 0.9377, 0.507, 0.7775], ["Nb", 0.8512, 0.5735, 0.833], ["O", 0.6676, 0.1726, 0.4558], ["O", 0.2995, 0.9756, 0.6206], ["O", 0.1312, 0.1721, 0.4379]]}, "structure_after_r2scan": {"lattice_angstrom": [[11.229, 0.0, 0.0], [0.0, 11.229, 0.0], [0.0, 0.0, 33.11]], "sites_fractional": [["Ge", 0.9566, 0.9542, 0.4277], ["Ge", 0.2402, 0.2616, 0.4176], ["Ge", 0.05, 0.5471, 0.4207], ["Ge", 0.2555, 0.7516, 0.4125], ["Ge", 0.4592, 0.9562, 0.4257], ["Ge", 0.776, 0.2449, 0.4274], ["Ge", 0.5557, 0.5368, 0.4258], ["Ge", 0.7494, 0.7515, 0.4139], ["Ge", 0.3748, 0.1216, 0.3847], ["Ge", 0.3901, 0.6157, 0.3808], ["Ge", 0.8715, 0.1089, 0.3812], ["Ge", 0.886, 0.6254, 0.3786], ["Si", 0.1283, 0.3898, 0.3773], ["Si", 0.1205, 0.8828, 0.3813], ["Si", 0.6511, 0.3832, 0.3856], ["Si", 0.6153, 0.8791, 0.3798], ["Si", 0.2473, 0.0049, 0.3402], ["Si", 0.2566, 0.5026, 0.3377], ["Si", 0.7429, 0.9975, 0.3384], ["Si", 0.7576, 0.5005, 0.3389], ["Ge", 0.9984, 0.2505, 0.3404], ["Ge", 0.0051, 0.7572, 0.3376], ["Ge", 0.5093, 0.2546, 0.3438], ["Ge", 0.5018, 0.7501, 0.3376], ["Ge", 0.1264, 0.1236, 0.2968], ["Ge", 0.3736, 0.3764, 0.2968], ["Ge", 0.1264, 0.6236, 0.2968], ["Ge", 0.3736, 0.8764, 0.2968], ["Ge", 0.6264, 0.1236, 0.2968], ["Ge", 0.8736, 0.3764, 0.2968], ["Ge", 0.6264, 0.6236, 0.2968], ["Ge", 0.8736, 0.8764, 0.2968], ["Ge", 0.0014, 0.9986, 0.2534], ["Ge", 0.2486, 0.2514, 0.2534], ["Ge", 0.0014, 0.4986, 0.2534], ["Ge", 0.2486, 0.7514, 0.2534], ["Ge", 0.5014, 0.9986, 0.2534], ["Ge", 0.7486, 0.2514, 0.2534], ["Ge", 0.5014, 0.4986, 0.2534], ["Ge", 0.7486, 0.7514, 0.2534], ["Ge", 0.3736, 0.1236, 0.211], ["Ge", 0.3736, 0.6236, 0.211], ["Ge", 0.8736, 0.1236, 0.211], ["Ge", 0.8736, 0.6236, 0.211], ["Si", 0.1264, 0.3764, 0.211], ["Si", 0.1264, 0.8764, 0.211], ["Si", 0.6264, 0.3764, 0.211], ["Si", 0.6264, 0.8764, 0.211], ["Si", 0.2486, 0.9986, 0.1696], ["Si", 0.2486, 0.4986, 0.1696], ["Si", 0.7486, 0.9986, 0.1696], ["Si", 0.7486, 0.4986, 0.1696], ["Ge", 0.0014, 0.2514, 0.1696], ["Ge", 0.0014, 0.7514, 0.1696], ["Ge", 0.5014, 0.2514, 0.1696], ["Ge", 0.5014, 0.7514, 0.1696], ["Ge", 0.1264, 0.1236, 0.1272], ["Ge", 0.3736, 0.3764, 0.1272], ["Ge", 0.1264, 0.6236, 0.1272], ["Ge", 0.3736, 0.8764, 0.1272], ["Ge", 0.6264, 0.1236, 0.1272], ["Ge", 0.8736, 0.3764, 0.1272], ["Ge", 0.6264, 0.6236, 0.1272], ["Ge", 0.8736, 0.8764, 0.1272], ["Ge", 0.0043, 0.999, 0.0798], ["Ge", 0.258, 0.2436, 0.0847], ["Ge", 0.0008, 0.4994, 0.0823], ["Ge", 0.2409, 0.7508, 0.0838], ["Ge", 0.4983, 0.0067, 0.0832], ["Ge", 0.7506, 0.2491, 0.0836], ["Ge", 0.4969, 0.4998, 0.0867], ["Ge", 0.7497, 0.75, 0.0852], ["Ge", 0.3504, 0.0985, 0.0365], ["Ge", 0.3607, 0.6141, 0.0446], ["Ge", 0.8651, 0.1192, 0.0371], ["Ge", 0.8544, 0.6133, 0.0401], ["Si", 0.1412, 0.3759, 0.0448], ["Si", 0.1279, 0.8657, 0.035], ["Si", 0.6215, 0.3792, 0.0457], ["Si", 0.6323, 0.8822, 0.0453], ["Si", 0.2699, 0.8782, 0.9803], ["Si", 0.2782, 0.4682, 0.9988], ["Si", 0.76, 0.9684, 0.9956], ["Si", 0.6907, 0.5277, 0.0011], ["Ge", 0.0051, 0.2608, 0.0066], ["Ge", 0.9611, 0.7533, 0.9986], ["Ge", 0.4809, 0.2603, 0.0095], ["Ge", 0.5013, 0.7454, 0.0145], ["O", 0.9422, 0.3898, 0.9796], ["Ti", 0.4057, 0.1409, 0.7133], ["O", 0.9919, 0.5046, 0.4678], ["Ti", 0.15, 0.4726, 0.6565], ["O", 0.9147, 0.6561, 0.6169], ["Ti", 0.2028, 0.3188, 0.7337], ["O", 0.4052, 0.7594, 0.7615], ["Ti", 0.922, 0.4103, 0.7257], ["O", 0.0775, 0.7726, 0.886], ["O", 0.6829, 0.0296, 0.9594], ["O", 0.1073, 0.6201, 0.6787], ["Nb", 0.5555, 0.4062, 0.9246], ["Ti", 0.9209, 0.781, 0.5806], ["O", 0.7561, 0.437, 0.6044], ["Ti", 0.4016, 0.3734, 0.4944], ["Ti", 0.6222, 0.1332, 0.9202], ["Nb", 0.9122, 0.478, 0.9331], ["O", 0.1447, 0.8417, 0.7313], ["O", 0.2081, 0.2578, 0.9071], ["Ti", 0.3784, 0.8248, 0.8136], ["O", 0.7731, 0.0531, 0.7315], ["O", 0.0189, 0.9936, 0.8242], ["O", 0.6671, 0.2618, 0.6873], ["O", 0.9359, 0.7016, 0.5342], ["Ti", 0.4037, 0.9303, 0.6569], ["Ti", 0.7936, 0.7426, 0.7618], ["O", 0.0472, 0.0154, 0.9065], ["Ti", 0.0189, 0.1782, 0.4797], ["Ti", 0.044, 0.28, 0.5753], ["O", 0.9317, 0.7033, 0.7373], ["O", 0.5339, 0.1222, 0.7407], ["O", 0.6183, 0.3168, 0.7747], ["Ti", 0.4141, 0.4607, 0.5931], ["O", 0.455, 0.2252, 0.502], ["O", 0.6121, 0.018, 0.544], ["O", 0.6706, 0.2636, 0.5383], ["O", 0.6526, 0.7346, 0.7311], ["O", 0.6832, 0.6632, 0.6423], ["O", 0.3297, 0.982, 0.7061], ["O", 0.9859, 0.6502, 0.9546], ["Ti", 0.223, 0.413, 0.8988], ["O", 0.0787, 0.1755, 0.9696], ["Ti", 0.0918, 0.6892, 0.7279], ["O", 0.2246, 0.1682, 0.7173], ["O", 0.843, 0.2802, 0.7344], ["O", 0.5215, 0.3406, 0.6099], ["O", 0.2675, 0.6037, 0.8894], ["O", 0.4941, 0.0832, 0.8944], ["Ti", 0.1404, 0.6602, 0.9219], ["Nb", 0.4993, 0.6791, 0.726], ["O", 0.559, 0.5622, 0.9024], ["O", 0.8498, 0.8437, 0.4427], ["O", 0.6528, 0.6537, 0.4426], ["O", 0.0675, 0.3912, 0.6206], ["Nb", 0.8367, 0.2388, 0.8584], ["O", 0.5586, 0.2491, 0.9595], ["O", 0.4875, 0.5227, 0.7476], ["O", 0.0085, 0.5783, 0.8364], ["Ti", 0.4283, 0.4322, 0.7038], ["O", 0.7544, 0.1187, 0.8854], ["O", 0.4558, 0.4852, 0.8268], ["O", 0.0924, 0.2371, 0.525], ["O", 0.4408, 0.7745, 0.6785], ["O", 0.6718, 0.103, 0.6184], ["O", 0.776, 0.4849, 0.5169], ["O", 0.3522, 0.847, 0.4415], ["O", 0.8432, 0.5005, 0.6879], ["Ti", 0.6537, 0.9611, 0.5902], ["O", 0.8893, 0.2694, 0.4651], ["O", 0.2864, 0.3565, 0.4577], ["O", 0.7164, 0.4648, 0.9567], ["O", 0.5087, 0.0026, 0.4731], ["O", 0.2368, 0.117, 0.8095], ["Ti", 0.9274, 0.5459, 0.515], ["O", 0.1149, 0.3153, 0.7789], ["O", 0.9772, 0.022, 0.4762], ["O", 0.0409, 0.8869, 0.591], ["Nb", 0.5788, 0.2193, 0.6443], ["O", 0.2705, 0.4501, 0.7017], ["O", 0.7833, 0.8666, 0.5851], ["O", 0.3968, 0.3876, 0.9877], ["O", 0.9732, 0.435, 0.5513], ["O", 0.876, 0.3331, 0.9041], ["Ti", 0.532, 0.6973, 0.6332], ["O", 0.4425, 0.9726, 0.8196], ["Ti", 0.3842, 0.0882, 0.8509], ["Ti", 0.5803, 0.124, 0.4996], ["Ti", 0.4745, 0.3501, 0.7973], ["Nb", 0.1145, 0.9214, 0.8635], ["O", 0.2197, 0.5066, 0.9565], ["Ti", 0.1616, 0.1072, 0.9296], ["Ti", 0.1519, 1.0, 0.718], ["O", 0.8924, 0.2295, 0.5737], ["O", 0.0326, 0.0713, 0.7536], ["Ti", 0.8064, 0.5568, 0.6381], ["O", 0.2578, 0.0048, 0.9578], ["O", 0.3558, 0.4281, 0.5449], ["O", 0.4761, 0.0804, 0.6605], ["O", 0.8235, 0.5612, 0.8875], ["O", 0.4818, 0.6113, 0.5919], ["O", 0.4462, 0.7275, 0.849], ["O", 0.4104, 0.8431, 0.9836], ["Ti", 0.0903, 0.1481, 0.8035], ["O", 0.3706, 0.3176, 0.7518], ["O", 0.5966, 0.6337, 0.9897], ["Ti", 0.1004, 0.4845, 0.804], ["O", 0.819, 0.8781, 0.7863], ["O", 0.1181, 0.1454, 0.6011], ["O", 0.1538, 0.6553, 0.4396], ["O", 0.0701, 0.376, 0.7017], ["O", 0.2894, 0.4752, 0.6258], ["O", 0.1594, 0.5852, 0.7655], ["O", 0.2103, 0.7686, 0.9539], ["Ti", 0.8675, 0.0297, 0.7729], ["Ti", 0.1282, 0.9966, 0.6176], ["O", 0.7553, 0.6429, 0.8028], ["O", 0.3962, 0.4103, 0.9033], ["O", 0.9954, 0.2199, 0.8442], ["O", 0.1985, 0.4264, 0.8432], ["O", 0.2261, 0.8428, 0.8247], ["O", 0.0806, 0.9998, 0.6711], ["O", 0.7949, 0.1486, 0.8004], ["O", 0.534, 0.8674, 0.6182], ["O", 0.4365, 0.2328, 0.8305], ["O", 0.8572, 0.8688, 0.9811], ["O", 0.4367, 0.2813, 0.6804], ["O", 0.7851, 0.381, 0.8315], ["O", 0.06, 0.4865, 0.9075], ["O", 0.6279, 0.3079, 0.8903], ["Nb", 0.7894, 0.3568, 0.5546], ["Ti", 0.6989, 0.2033, 0.745], ["O", 0.4859, 0.5636, 0.6747], ["Ti", 0.4256, 0.5778, 0.8706], ["O", 0.2534, 0.0213, 0.8794], ["O", 0.5082, 0.474, 0.4722], ["O", 0.938, 0.4713, 0.7769], ["Nb", 0.8464, 0.5361, 0.8331], ["O", 0.6718, 0.1704, 0.458], ["O", 0.2843, 0.9393, 0.6228], ["O", 0.1255, 0.174, 0.4396]]}, "definitions": "The barrier for holes is the channel's valence edge less the insulator's, and that for electrons is the insulator's conduction edge less the channel's. By our own rule, the glass's valence edge passes over one filled level for every 20 anions, which in oxides usually puts it 0.2 to 0.7 eV under the highest, and with nitrogen can put it further. Its conduction edge passes over up to as many empty levels that are spread over fewer than ten atoms.", "run_times": ["r²SCAN and HSE06 on the channel's crystal in our DFT code (8 atoms): 227 s on 16 vCPUs (AMD EPYC).", "melt, quench and vibrations of the glass with PET-MAD, 6 runs (93 atoms): 1,350 to 1,424 s each on 4 vCPUs (AMD EPYC).", "r²SCAN relaxation of the glass in our DFT code, 6 runs (93 atoms): 85 to 488 s each on 16 vCPUs (AMD EPYC, Intel Xeon).", "levels of the glass in our DFT code, once with HSE06 and twice with dielectric-dependent PBE0, 6 runs (93 atoms): 209 to 400 s each on 16 vCPUs (AMD EPYC, Intel Xeon).", "melt and quench of the insulator on the channel with PET-MAD, 10 runs (228 atoms): 442 to 1,619 s each on 16 vCPUs (AMD EPYC, Intel Xeon).", "r²SCAN relaxation of the stack in our DFT code, 10 runs (228 atoms): 303 to 795 s each on 16 vCPUs (Intel Xeon)."]}